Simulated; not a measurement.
{"formula": "BaMnBr4", "space_group": "I4_1/amd", "property": "relaxed structure and formation energy", "method": {"name": "r²SCAN+U+rVV10 (U = 1.7 eV on Mn)", "program": "dft", "known_error": "On oxides and halides with a U in our tests, it missed measured formation enthalpies by 0.03 eV per atom and volumes by 2% on average. Its competing phases and elements may have used any of our builds. Put on one zero, their energies agreed within 0.13 meV per atom in nine of ten, but about one magnetic run in fifty ended in another state."}, "notes": ["A learned potential took the relaxation's first steps, and DFT finished it. No distortion of lower symmetry was looked for, except any that an order of spins or orbitals brings, so the crystal may be unstable against one.", "The hull is built from a list of measured and predicted phases of these elements, in the same method. Most of those were relaxed by a learned potential and then loosely by DFT, which in a few left the potential's cell as it was.", "The energies of the metals with a U, and of O₂, F₂ and Cl₂, each have a shift that is fitted to measured formation enthalpies.", "The formation energy is relative to bcc Ba, Mn's fitted energy and solid Br₂.", "Our list of phases has no other structure of this formula, so none was compared.", "In our tests on five chlorides and bromides, the gap in r²SCAN with a U was up to 1.5 eV too narrow.", "r²SCAN+U+rVV10 can choose the wrong magnetic order, or give one to a crystal that really has none."], "structure": {"origin_choice": 2, "cell": {"a": 10.17, "c": 8.871}, "sites": [["Ba", "4a", 0, 0.75, 0.125], ["Mn", "4b", 0, 0.25, 0.375], ["Br", "16h", 0, 0.0642, 0.1905]], "relaxed_in": "r²SCAN+U+rVV10 (U = 1.7 eV on Mn)", "before_relaxation": {"source": "a calculated one from the Alexandria database", "space_group": "I4_1/amd", "origin_choice": 2, "cell": {"a": 10.385, "c": 8.894}, "sites": [["Ba", "4a", 0, 0.75, 0.125], ["Mn", "4b", 0, 0.25, 0.375], ["Br", "16h", 0, 0.0674, 0.1919]]}}, "values": {"formation_energy_eV_per_atom": -1.818, "energy_above_hull_meV_per_atom": 90, "band_gap_eV": 4.59, "gap_is_direct": true, "least_direct_gap_eV": 4.59, "density_g_per_cm3": 3.71, "volume_Å3_per_atom": 38.23, "magnetic_order": "antiferromagnetic", "kind_of_order_is_decided_in_this_method": true, "net_moment_μB_per_formula_unit": 0.0, "dimensions_of_bonding": 3, "is_polar": false, "nearest_neighbours_Å": {"Mn–Br": 2.5, "Ba–Br": 3.25}, "neighbours": {"Ba": "8 Br (4 at 3.25 and 4 at 3.38 Å)", "Mn": "4 Br at 2.50 Å [MnBr₄ tetrahedron, angles 98 to 115°]", "Br": "1 Mn at 2.50 Å and 2 Ba at 3.25 and 3.38 Å"}, "lowest_mixture_of_other_formulas": [{"formula": "BaBr2", "space_group": "Pnma", "share_of_atoms": 0.5, "formation_energy_eV_per_atom": -2.556, "structure_is_from": "the Materials Project"}, {"formula": "MnBr2", "space_group": "P-3m1", "share_of_atoms": 0.5, "formation_energy_eV_per_atom": -1.26}], "energy_above_that_mixture_meV_per_atom": 90}, "notes_on_the_results": {"notes": ["The lowest orders that were compared lie within 1 meV per magnetic atom of each other, so in this method the crystal would order only below about 10 K, if at all, unless other pairs of spins couple more strongly.", "Through its 8 Br, Ba shares edges with 4 Ba and 2 Mn, and corners with 4 Mn. Through its 4 Br, Mn shares edges with 2 Ba, and corners with 4 Ba.", "The relaxed crystal is itself among the listed phases, one from Alexandria.", "Occupations of the d shells' natural orbitals, out of 1 for each spin, with U = 1.7 eV on Mn: Mn, majority 1.00 × 3, 0.99 × 2 and minority 0.08 × 2, 0.06, 0.04, 0.03.", "The band gap is direct, at Γ."]}, "run_times": {"relaxation_and_ground_state": ["The learned potential PET-OMat, first guess at the structure, which DFT may not use (12 atoms): 11 s on 4 vCPUs (AMD EPYC).", "r²SCAN+U+rVV10 single point, 4 runs (12 atoms, spin-polarised): from 12 s to 16 s (both of those: 3×3×3 k-mesh, light settings) on 4 vCPUs (Intel Xeon), summing to 56 s.", "r²SCAN+U+rVV10 single point, 3 runs (24 atoms, 16 k-points, spin-polarised, light settings): 6 to 14 s each on 16 vCPUs, summing to 33 s.", "r²SCAN+U+rVV10 relaxation, 3 runs (12 atoms, spin-polarised): from 7 s (3×3×3 k-mesh, 5 steps) to 11 s (5×5×5 k-mesh, 2 steps) on 16 vCPUs (AMD EPYC), summing to 26 s.", "r²SCAN+U+rVV10 single point with band energies, 4 runs (12 atoms, 5×5×5 k-mesh, spin-polarised): from 7 s (bands at 4 k-points) to 24 s (bands at 17 k-points) on 16 vCPUs, summing to 62 s.", "Together these used 37 vCPU-minutes."]}}